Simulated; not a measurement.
{"formula": "NiCo2Te6", "space_group": "P-31m", "property": "Bader charges", "method": {"name": "r²SCAN+rVV10, with Bader's analysis of the density", "program": "our DFT code", "known_error": "In our tests on over 100 crystals, our DFT code's and VASP's mean charges of an element differed by 0.01 e in the median, and by about 0.3 e at most, in perchlorates, where our DFT code's match a calculation with all the electrons."}, "notes": ["A Bader charge is not an oxidation state: in a salt it's usually smaller, and in an alloy it also counts how the atoms share the space.", "Our own script averages the atoms' charges, and gives any maximum of the density on a bond between two like atoms of a non-metal or metalloid to those atoms.", "Electrons between the atoms, as in an electride, count as an atom's unless the density has a maximum there.", "The values leave out spin–orbit coupling."], "values": {"mean_charges_e": {"Ni": 0.05, "Co": 0.09, "Te": -0.04}, "mean_basin_volumes_Å3": {"Ni": 12.6, "Co": 12.1, "Te": 27.7}}, "structure": {"cell": {"a": 6.573, "c": 5.424}, "sites": [["Ni", "1a", 0, 0, 0], ["Co", "2c", "1/3", "2/3", 0], ["Te", "6k", 0.3374, 0, 0.239]], "relaxed_in": "r²SCAN+rVV10", "starting_structure": "a calculated one from the Alexandria database"}, "ground_state": {"method": "r²SCAN+rVV10", "program": "our DFT code", "energy_above_hull_meV_per_atom": 5, "magnetic_order": "none"}, "run_times": {"this_property": ["Our DFT code, r²SCAN+rVV10 single point with Bader charges (9 atoms, 576 k-points): 15 s on 16 vCPUs (AMD EPYC)."]}}